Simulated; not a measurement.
{"formula": "Ca2YAg3", "space_group": "Cmmm", "property": "electric field gradients and quadrupole couplings", "method": {"name": "r²SCAN", "program": "dft", "known_error": "In our tests on 74 crystals, 83 quadrupole couplings of various elements lay typically 10% from the measured ones, and within 25% four times in five, though small ones can be far off."}, "notes": ["The gradients are for atoms at rest. Vzz is the tensor's principal value of largest size. A coupling is the size of eQVzz/h, for the isotope's tabulated quadrupole moment Q (Stone, IAEA, INDC(NDS)-0833, 2021). A site's number counts its element's sites in the structure's order."], "caution": "Some of these results are doubtful; see the notes after them.", "structure": {"cell": {"a": 5.176, "b": 15.669, "c": 3.622}, "sites": [["Ca", "4i", 0, 0.3323, 0], ["Y", "2a", 0, 0, 0], ["Ag", "2c", 0.5, 0, 0.5], ["Ag", "4j", 0, 0.1581, 0.5]], "relaxed_in": "r²SCAN", "starting_structure": "a calculated one from the Alexandria database"}, "values": {"sites": {"Ca": {"Vzz_1e21_V_per_m2": 0.59, "asymmetry": 0.11, "Vzz_axis": "along c", "isotope": "43Ca", "quadrupole_coupling_size_MHz": 0.578, "highest_NQR_line_MHz": 0.124}, "Y": {"Vzz_1e21_V_per_m2": -2.32, "asymmetry": 0.15}, "Ag1": {"Vzz_1e21_V_per_m2": -3.53, "asymmetry": 0.22}, "Ag2": {"Vzz_1e21_V_per_m2": 1.3, "asymmetry": 0.81}}}, "ground_state": {"method": "r²SCAN", "program": "dft", "energy_above_hull_meV_per_atom": 19, "magnetic_order": "none"}, "notes_on_the_results": {"notes": ["At Y, Ag1 and Ag2, a coarser mesh of k-points may change the gradient by up to a quarter, or by 0.04 × 10²¹ V/m² where it is small.", "Where the asymmetry is near 1, Vzz's sign and axis say little."]}, "run_times": {"this_property": ["r²SCAN single point with electric field gradients (6 atoms, 2,688 k-points): 21 s on 16 vCPUs (Intel Xeon).", "r²SCAN single point with electric field gradients (6 atoms, 1,296 k-points): 21 s on 4 vCPUs (Intel Xeon).", "Together these used 7.0 vCPU-minutes."]}}